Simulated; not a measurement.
{"formula": "K2B4O5(OH)4·H2O", "space_group": "P-1", "property": "electric field gradients and quadrupole couplings", "method": {"name": "r²SCAN", "program": "dft", "known_error": "In our tests on 74 crystals, 83 quadrupole couplings of various elements lay typically 10% from the measured ones, and within 25% four times in five, though small ones can be far off."}, "notes": ["The gradients are for atoms at rest. Vzz is the tensor's principal value of largest size. A coupling is the size of eQVzz/h, for the isotope's tabulated quadrupole moment Q (Stone, IAEA, INDC(NDS)-0833, 2021). A site's number counts its element's sites in the structure's order.", "Our tests had no ²H. Where water or a CH₃, NH₃ or NH₄ group turns, a measured coupling is an average, and can be far smaller.", "The remaining notes are on the crystal's structure and ground state.", "The gap in r²SCAN is typically 20 to 30% too narrow, by our tests."], "caution": "Some of these results are doubtful; see the notes after them.", "structure": {"cell": {"a": 7.136, "b": 7.817, "c": 8.952, "alpha": 68.41, "beta": 87.21, "gamma": 74.48}, "sites": [["K", "2i", 0.0923, 0.1206, 0.2012], ["K", "2i", 0.2058, 0.5947, 0.1979], ["H", "2i", 0.0989, 0.7661, 0.505], ["H", "2i", 0.3502, 0.6601, 0.8337], ["H", "2i", 0.3676, 0.9196, 0.0624], ["H", "2i", 0.3662, 0.6426, 0.5208], ["H", "2i", 0.4415, 0.2219, 0.3579], ["H", "2i", 0.4933, 0.1082, 0.2395], ["B", "2i", 0.1528, 0.2332, 0.5693], ["B", "2i", 0.2616, 0.1152, 0.8528], ["B", "2i", 0.2917, 0.4335, 0.8254], ["B", "2i", 0.4625, 0.2655, 0.6496], ["O", "2i", 0.0202, 0.2624, 0.4482], ["O", "2i", 0.1171, 0.1437, 0.7257], ["O", "2i", 0.2047, 0.2902, 0.8969], ["O", "2i", 0.2561, 0.9469, 0.9896], ["O", "2i", 0.2586, 0.582, 0.8804], ["O", "2i", 0.3137, 0.2974, 0.5229], ["O", "2i", 0.3475, 0.7518, 0.4183], ["O", "2i", 0.4123, 0.4344, 0.7007], ["O", "2i", 0.4577, 0.0978, 0.7891], ["O", "2i", 0.4556, 0.2373, 0.2453]], "relaxed_in": "r²SCAN", "starting_structure": "a measured one from the Crystallography Open Database"}, "values": {"sites": {"K1": {"Vzz_1e21_V_per_m2": 1.25, "asymmetry": 0.97, "isotope": "39K", "quadrupole_coupling_size_MHz": 1.83, "highest_NQR_line_MHz": 1.05}, "K2": {"Vzz_1e21_V_per_m2": -1.26, "asymmetry": 0.97, "isotope": "39K", "quadrupole_coupling_size_MHz": 1.83, "highest_NQR_line_MHz": 1.05}, "H1": {"Vzz_1e21_V_per_m2": 3.79, "asymmetry": 0.07, "isotope": "2H", "quadrupole_coupling_size_MHz": 0.262, "highest_NQR_line_MHz": 0.201}, "H2": {"Vzz_1e21_V_per_m2": 3.16, "asymmetry": 0.08, "isotope": "2H", "quadrupole_coupling_size_MHz": 0.218, "highest_NQR_line_MHz": 0.168}, "H3": {"Vzz_1e21_V_per_m2": 3.43, "asymmetry": 0.11, "isotope": "2H", "quadrupole_coupling_size_MHz": 0.237, "highest_NQR_line_MHz": 0.184}, "H4": {"Vzz_1e21_V_per_m2": 3.36, "asymmetry": 0.14, "isotope": "2H", "quadrupole_coupling_size_MHz": 0.232, "highest_NQR_line_MHz": 0.182}, "H5": {"Vzz_1e21_V_per_m2": 3.76, "asymmetry": 0.1, "isotope": "2H", "quadrupole_coupling_size_MHz": 0.26, "highest_NQR_line_MHz": 0.202}, "H6": {"Vzz_1e21_V_per_m2": 2.9, "asymmetry": 0.11, "isotope": "2H", "quadrupole_coupling_size_MHz": 0.201, "highest_NQR_line_MHz": 0.156}, "B1": {"Vzz_1e21_V_per_m2": 2.51, "asymmetry": 0.1, "Vzz_axis": "at 89° to its shortest bond (to O)", "isotope": "11B", "quadrupole_coupling_size_MHz": 2.46, "highest_NQR_line_MHz": 1.23}, "B2": {"Vzz_1e21_V_per_m2": -0.56, "asymmetry": 0.29, "Vzz_axis": "towards a neighbouring O", "isotope": "11B", "quadrupole_coupling_size_MHz": 0.549, "highest_NQR_line_MHz": 0.279}, "B3": {"Vzz_1e21_V_per_m2": 2.54, "asymmetry": 0.12, "Vzz_axis": "at 90° to its shortest bond (to O)", "isotope": "11B", "quadrupole_coupling_size_MHz": 2.49, "highest_NQR_line_MHz": 1.25}, "B4": {"Vzz_1e21_V_per_m2": -0.51, "asymmetry": 0.29, "Vzz_axis": "at 29° to its shortest bond (to O)", "isotope": "11B", "quadrupole_coupling_size_MHz": 0.504, "highest_NQR_line_MHz": 0.256}, "O1": {"Vzz_1e21_V_per_m2": 11.1, "asymmetry": 0.43, "isotope": "17O", "quadrupole_coupling_size_MHz": 6.9, "highest_NQR_line_MHz": 2.0}, "O2": {"Vzz_1e21_V_per_m2": 7.9, "asymmetry": 0.06, "isotope": "17O", "quadrupole_coupling_size_MHz": 4.89, "highest_NQR_line_MHz": 1.47}, "O3": {"Vzz_1e21_V_per_m2": 7.95, "asymmetry": 0.24, "isotope": "17O", "quadrupole_coupling_size_MHz": 4.92, "highest_NQR_line_MHz": 1.46}, "O4": {"Vzz_1e21_V_per_m2": 11.6, "asymmetry": 0.91, "isotope": "17O", "quadrupole_coupling_size_MHz": 7.18, "highest_NQR_line_MHz": 1.93}, "O5": {"Vzz_1e21_V_per_m2": 10.2, "asymmetry": 0.46, "isotope": "17O", "quadrupole_coupling_size_MHz": 6.29, "highest_NQR_line_MHz": 1.82}, "O6": {"Vzz_1e21_V_per_m2": 7.65, "asymmetry": 0.14, "isotope": "17O", "quadrupole_coupling_size_MHz": 4.74, "highest_NQR_line_MHz": 1.42}, "O7": {"Vzz_1e21_V_per_m2": -11.4, "asymmetry": 0.95, "isotope": "17O", "quadrupole_coupling_size_MHz": 7.07, "highest_NQR_line_MHz": 1.89}, "O8": {"Vzz_1e21_V_per_m2": 7.89, "asymmetry": 0.25, "isotope": "17O", "quadrupole_coupling_size_MHz": 4.88, "highest_NQR_line_MHz": 1.45}, "O9": {"Vzz_1e21_V_per_m2": -7.2, "asymmetry": 0.99, "isotope": "17O", "quadrupole_coupling_size_MHz": 4.46, "highest_NQR_line_MHz": 1.18}, "O10": {"Vzz_1e21_V_per_m2": -12.1, "asymmetry": 0.94, "isotope": "17O", "quadrupole_coupling_size_MHz": 7.48, "highest_NQR_line_MHz": 2.0}}}, "ground_state": {"method": "r²SCAN", "program": "dft", "energy_above_hull_meV_per_atom": 0, "magnetic_order": "none"}, "notes_on_the_results": {"notes": ["By Löwdin's projections, B1's p orbital along the axis of Vzz holds 0.54 electrons, and the two across it 0.61 each on average; B2's p orbital along the axis of Vzz holds 0.59 electrons, and the two across it 0.58 each on average; B3's p orbital along the axis of Vzz holds 0.54 electrons, and the two across it 0.61 each on average. These counts move charge from anions to cations, so they compare only between sites with like neighbours, and to about 0.03 electron. In our tests an imbalance of under 0.2 electron followed the gradient poorly.", "Where the asymmetry is near 1, Vzz's sign and axis say little."]}, "run_times": {"this_property": ["r²SCAN single point with electric field gradients (44 atoms, 96 k-points): 14 s on 16 vCPUs (AMD EPYC).", "r²SCAN single point (44 atoms, 96 k-points): 31 s on 16 vCPUs (AMD EPYC).", "Together these used 12 vCPU-minutes."]}}